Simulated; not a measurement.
{"subject": "A step of wet etching: the Si–N bond of Si(NH₂)₃–NH₂, attacked in water by OH⁻, with 1 further water molecule", "context": "The cluster is a free molecule that stands for one site of silicon nitride, with no lattice to hold it. The etchant is met in TMAH, KOH and ammonia baths. Clusters and etchants are crossed systematically, so this needn't be a workable etch, and one step's rate isn't a film's etch rate.", "cluster_smiles": "N[Si:1](N)(N)[NH2:2]", "etchant_smiles": "[OH-:3]", "numbered_atoms": "1 is the centre, 2 leaves it, and 3 or an atom like it attacks. Protons on N, O, S and halogens are free to move, so the names are of the starting forms.", "total_charge": -1, "method": {"search": "A learned potential (OrbMol-v2), with a correction for the solvent that we fitted to DFT, searched at random for the complexes, intermediates and saddles, with protons passing directly or by way of the other molecules. It kept only paths on which the named etchant breaks the named bond, though a water may bind the centre too, and which leave the cluster's other bonds whole. So an attack by another of the molecules, on another bond or on a capping group may be faster. Most of that search ran on a quicker network that we taught to copy the potential, which then refined the lowest. All structures are closed shells, so no path by way of radicals, or of the solid's own electrons and holes, was searched.", "structures_and_vibrations": "B3LYP-D4 in PySCF, in a C-PCM continuum of water with SMD's radii (but at least 2 Å for metals), then converged the lowest candidates, followed each saddle downhill to both its ends by relaxations in short steps, and gave the vibrations, by differences of its forces. Its basis is def2-SVP on H to F, and def2-TZVP on heavier atoms without the main groups' f functions, with diffuse functions on N, chalcogens and halogens. Every structure, vibration and energy here is from DFT or beyond. ", "energies": "Final energies are single points by PySCF, in the def2-TZVPD basis with density fitting, in SMD's continuum of water at 25 °C, with SMD18's radii for Br and I and at least 2 Å for each metal. Elements past Kr have def2's scalar-relativistic core potentials, and there is no other relativity, no spin–orbit coupling and no counterpoise correction. The second continuum is C-PCM, with 1.2 times the van der Waals radii (1.32 Å for H, and at least 2.4 Å for metals) and no surface tensions. The values in a vacuum are on the same structures. There most ions with two or more negative charges don't bind their last electrons, which only the basis holds in. CCSD(T) is a composite estimate of its basis limit in a vacuum, with ωB97M-V's solvation energy added: Hartree–Fock in quadruple zeta, MP2's correlation extrapolated from triple and quadruple zeta (both by PySCF), and Psi4's DLPNO-CCSD(T) less its local MP2 in triple zeta, with its normal cut-offs, but for a tight one on pairs and looser ones on triples. The bases are jun-cc-pV(n+d)Z for H, B to F and Al to Cl, cc-pwCVnZ for the d block, and aug-cc-pwCVnZ less its highest diffuse shell for the heavier p block, with core potentials from Cu on. The d block's outer cores and the heavier p block's d shells are correlated, and other cores are frozen. On 14 small reactions of ours, the local approximation was 0.014 eV (0.6% of their mean size) from canonical CCSD(T) on average, and at most 0.04 eV (3%), and bound every complex a little too weakly.", "charges_and_bond_orders": "Charges, Wiberg's bond orders (both in intrinsic atomic orbitals) and frontier levels are ωB97M-V's in SMD. Atoms are numbered by their lines in that point's own structure, and angles are in degrees.", "free_energies": "A free energy adds to each method's energy the zero-point and thermal terms of a rigid rotor and harmonic oscillator, with Grimme's free-rotor entropy for soft modes, at 1 mol/L. Each state is the lowest arrangement that was found for it, with no symmetry number or entropy of conformers, so values are for one bond. Changes of conformer and of hydrogen bonds, the moves of protons away from an intermediate's centre or within the reactants' and products' complexes, and a metal's uptake of water are all taken to be fast.", "barriers_and_rates": "The barrier is the largest rise in free energy along the path, from the separate reactants, their complex, or any intermediate that is reached before that rise's top. B3LYP-D4, with estimated thermal terms, judges which minima off the path are so reached. But where such a minimum seemed deep enough to raise the barrier, and its way in lay within about 30 kJ/mol of that top, ωB97M-V at 25 °C settles it for all methods. Every method's barrier is along the path that is lowest by ωB97M-V, which needn't be its own lowest. Rates are Eyring's, with no tunnelling or recrossing. The continuum is that of pure water at 25 °C at every temperature, which is a rough stand-in for a hot or concentrated bath, and its own entropy is counted in the energy. Bringing molecules together costs a gas's entropy here, so a barrier from the separate reactants probably grows too fast with temperature, by roughly 15 kJ/mol in 100 K, and these rates give no reliable activation energy."}, "known_errors": "These calculations missed their check against measurements, in every method. On 31 measured rates of molecules in water, ωB97M-V's barriers are 13 kJ/mol (17%) off on average, which is over a hundredfold in rate. It orders 49 of 53 clearly different pairs of molecules' rates rightly, but its differences are about as far off as the measured ones are large. Against 19 etch rates of Si, Ge and their compounds, each taken as one site's barrier, it's 27 kJ/mol (30%) off, and orders only 16 of 21 clear pairs rightly, so it doesn't predict selectivities. Its 22 activation energies are 30 kJ/mol (51%) too low on average. No molecule tested an oxidation, fluoride's attack on Si, or any bond of Si or Ge but Si–O, and nothing tested HfO₂, ZrO₂, a low-k film or any III–V compound but AlN. For Si–N bonds, ωB97M-V's barriers are 38 kJ/mol (40%) too low on average against six etch rates of silicon nitride, and they wrongly make it faster than silica in dilute HF. The continuum alone hydrates a small ion too weakly, so with few waters the separate reactants lie too high, by tens of kJ/mol where there are none, and the levels above them are too low. The barrier can still be much higher, with so little water to carry a proton or hydrate the group that leaves. Water's own path also runs in such a bath, so a barrier above water's doesn't mean that this etchant slows the step. In our own tests, three new searches in place of the one, with an earlier and less thorough way of following them up, moved 102 barriers by 4 kJ/mol (6%) on average, 13 of them by over 10, and by at most 26. Converging and vibrating the structures again in a triple-zeta basis on every atom moved 21 smaller cases' barriers by 1.2 kJ/mol (1.4%) on average, and by at most 4. The forces leave out the grid's response. Adding it, on a finer grid, moved 34 structures' free energies by 0.3 kJ/mol on average (0.4% of a typical barrier), and by at most 3.", "separate_reactants": {"about": "The zero of every level is the cluster alone at 1 mol/L, and the etchant together with its waters at 1 mol/L, each in the continuum.", "cluster": {"centre": "Si2", "centre's_charge": 1.73, "centre's_neighbours": [{"atoms": "Si2–N5", "group": "NH₂, which leaves", "length_ang": 1.724, "bond_order": 0.8, "charge": -1.06, "hydrogen_bonds_accepted": 0}, {"atoms": "Si2–N1", "group": "NH₂", "length_ang": 1.724, "bond_order": 0.8, "charge": -1.06, "hydrogen_bonds_accepted": 0, "angle_from_the_leaving_atom": 103}, {"atoms": "Si2–N3", "group": "NH₂", "length_ang": 1.724, "bond_order": 0.8, "charge": -1.06, "hydrogen_bonds_accepted": 0, "angle_from_the_leaving_atom": 103}, {"atoms": "Si2–N4", "group": "NH₂", "length_ang": 1.724, "bond_order": 0.8, "charge": -1.06, "hydrogen_bonds_accepted": 0, "angle_from_the_leaving_atom": 123}], "highest_filled_eV": -9.204, "lowest_empty_eV": 0.841}, "etchant_with_its_waters": {"molecules": "OH⁻ + H₂O", "highest_filled_eV": -9.357}}, "mechanism": "associative: the centre takes a new group, and the bond breaks afterwards", "lowest_path_found": [{"point": "the reactants' complex", "molecules": "SiH₈N₄ + OH⁻ + H₂O", "free_energy_at_25_C_kJ_per_mol": {"ωB97M-V": 22.4, "PBE0-D3(BJ)": 20.4, "r²SCAN-D4": 18.8, "LC-ωPBE-D3(BJ)": 23.4, "CCSD(T)": 23.2, "ωB97M-V in C-PCM": 29.7}, "energy_without_thermal_terms_by_ωB97M-V_kJ_per_mol": -22.7, "centre": "Si2", "centre's_charge": 1.73, "centre's_neighbours": [{"atoms": "Si2–N5", "group": "NH₂, which leaves", "length_ang": 1.722, "bond_order": 0.8, "charge": -1.06, "hydrogen_bonds_accepted": 0}, {"atoms": "Si2–N1", "group": "NH₂", "length_ang": 1.722, "bond_order": 0.8, "charge": -1.06, "hydrogen_bonds_accepted": 0, "angle_from_the_leaving_atom": 123}, {"atoms": "Si2–N3", "group": "NH₂", "length_ang": 1.719, "bond_order": 0.82, "charge": -1.05, "hydrogen_bonds_accepted": 0, "angle_from_the_leaving_atom": 104}, {"atoms": "Si2–N4", "group": "NH₂", "length_ang": 1.737, "bond_order": 0.75, "charge": -1.03, "hydrogen_bonds_accepted": 1, "angle_from_the_leaving_atom": 103}], "imaginary_modes_counted_as_real_per_cm": ["122i", "15i"]}, {"point": "saddle 1", "what": "Between the two ends of its descents, Si2–O7 forms.", "unstable_mode_per_cm": "176i", "that_mode_mostly_changes": ["Si2–O7"], "free_energy_at_25_C_kJ_per_mol": {"ωB97M-V": 61.7, "PBE0-D3(BJ)": 67.8, "r²SCAN-D4": 61.0, "LC-ωPBE-D3(BJ)": 70.2, "CCSD(T)": 63.1, "ωB97M-V in C-PCM": 49.9}, "energy_without_thermal_terms_by_ωB97M-V_kJ_per_mol": 13.1, "centre": "Si2", "centre's_charge": 1.7, "centre's_neighbours": [{"atoms": "Si2–N5", "group": "NH₂, which leaves", "length_ang": 1.743, "bond_order": 0.76, "charge": -1.06, "hydrogen_bonds_accepted": 0}, {"atoms": "Si2–N1", "group": "NH₂", "length_ang": 1.743, "bond_order": 0.77, "charge": -1.05, "hydrogen_bonds_accepted": 0, "angle_from_the_leaving_atom": 114}, {"atoms": "Si2–N3", "group": "NH₂", "length_ang": 1.746, "bond_order": 0.76, "charge": -1.06, "hydrogen_bonds_accepted": 0, "angle_from_the_leaving_atom": 116}, {"atoms": "Si2–N4", "group": "NH₂", "length_ang": 1.774, "bond_order": 0.72, "charge": -1.07, "hydrogen_bonds_accepted": 0, "angle_from_the_leaving_atom": 103}, {"atoms": "Si2–O7", "group": "OH", "length_ang": 2.444, "bond_order": 0.19, "charge": -1.01, "hydrogen_bonds_accepted": 1, "angle_from_the_leaving_atom": 78}]}, {"point": "intermediate 1", "what": "an adduct", "molecules": "SiH₉N₄O⁻ + H₂O", "free_energy_at_25_C_kJ_per_mol": {"ωB97M-V": 33.6, "PBE0-D3(BJ)": 36.6, "r²SCAN-D4": 30.4, "LC-ωPBE-D3(BJ)": 39.4, "CCSD(T)": 29.6, "ωB97M-V in C-PCM": 21.2}, "energy_without_thermal_terms_by_ωB97M-V_kJ_per_mol": -23.7, "centre": "Si2", "centre's_charge": 1.69, "centre's_neighbours": [{"atoms": "Si2–N5", "group": "NH₂, which leaves", "length_ang": 1.771, "bond_order": 0.73, "charge": -1.06, "hydrogen_bonds_accepted": 0}, {"atoms": "Si2–N1", "group": "NH₂", "length_ang": 1.771, "bond_order": 0.72, "charge": -1.06, "hydrogen_bonds_accepted": 0, "angle_from_the_leaving_atom": 118}, {"atoms": "Si2–N3", "group": "NH₂", "length_ang": 1.771, "bond_order": 0.73, "charge": -1.06, "hydrogen_bonds_accepted": 0, "angle_from_the_leaving_atom": 120}, {"atoms": "Si2–N4", "group": "NH₂", "length_ang": 1.891, "bond_order": 0.55, "charge": -0.98, "hydrogen_bonds_accepted": 1, "angle_from_the_leaving_atom": 90}, {"atoms": "Si2–O6", "group": "OH", "length_ang": 1.829, "bond_order": 0.5, "charge": -1.0, "hydrogen_bonds_accepted": 0, "angle_from_the_leaving_atom": 90}]}, {"point": "saddle 2", "what": "Between the two ends of its descents, H18 moves from O7 to N4.", "unstable_mode_per_cm": "1030i", "that_mode_mostly_changes": ["N4–H18", "O7–H18"], "free_energy_at_25_C_kJ_per_mol": {"ωB97M-V": 33.4, "PBE0-D3(BJ)": 32.6, "r²SCAN-D4": 24.3, "LC-ωPBE-D3(BJ)": 35.7, "CCSD(T)": 31.6, "ωB97M-V in C-PCM": 26.5}, "energy_without_thermal_terms_by_ωB97M-V_kJ_per_mol": -15.8, "note": "By ωB97M-V, with the thermal terms, it lies under a neighbouring minimum, and so is no barrier from that side.", "centre": "Si2", "centre's_charge": 1.7, "centre's_neighbours": [{"atoms": "Si2–N5", "group": "NH₂, which leaves", "length_ang": 1.765, "bond_order": 0.73, "charge": -1.06, "hydrogen_bonds_accepted": 0}, {"atoms": "Si2–N1", "group": "NH₂", "length_ang": 1.765, "bond_order": 0.73, "charge": -1.06, "hydrogen_bonds_accepted": 0, "angle_from_the_leaving_atom": 118}, {"atoms": "Si2–N3", "group": "NH₂", "length_ang": 1.765, "bond_order": 0.73, "charge": -1.06, "hydrogen_bonds_accepted": 0, "angle_from_the_leaving_atom": 120}, {"atoms": "Si2–N4", "group": "NH₂", "length_ang": 1.934, "bond_order": 0.49, "charge": -0.9, "hydrogen_bonds_accepted": 1, "angle_from_the_leaving_atom": 89}, {"atoms": "Si2–O6", "group": "OH", "length_ang": 1.805, "bond_order": 0.52, "charge": -0.99, "hydrogen_bonds_accepted": 0, "angle_from_the_leaving_atom": 91}], "other_changing_bonds": [{"atoms": "N4–H18", "length_ang": 1.315, "bond_order": 0.43}, {"atoms": "O7–H18", "length_ang": 1.206, "bond_order": 0.44}]}, {"point": "intermediate 2", "what": "an adduct", "molecules": "SiH₁₀N₄O + OH⁻", "free_energy_at_25_C_kJ_per_mol": {"ωB97M-V": 22.3, "PBE0-D3(BJ)": 26.9, "r²SCAN-D4": 20.9, "LC-ωPBE-D3(BJ)": 26.1, "CCSD(T)": 21.0, "ωB97M-V in C-PCM": 26.9}, "energy_without_thermal_terms_by_ωB97M-V_kJ_per_mol": -31.9, "note": "It's the same molecule as intermediate 3, but for its conformer and any protons away from the centre, with a like group named as the one that leaves. So no saddle need be crossed between them.", "centre": "Si2", "centre's_charge": 1.71, "centre's_neighbours": [{"atoms": "Si2–N5", "group": "NH₂, which leaves", "length_ang": 1.754, "bond_order": 0.74, "charge": -1.06, "hydrogen_bonds_accepted": 0}, {"atoms": "Si2–N1", "group": "NH₃", "length_ang": 2.037, "bond_order": 0.39, "charge": -0.8, "hydrogen_bonds_accepted": 0, "angle_from_the_leaving_atom": 87}, {"atoms": "Si2–N3", "group": "NH₂", "length_ang": 1.756, "bond_order": 0.74, "charge": -1.06, "hydrogen_bonds_accepted": 0, "angle_from_the_leaving_atom": 122}, {"atoms": "Si2–N4", "group": "NH₂", "length_ang": 1.755, "bond_order": 0.75, "charge": -1.06, "hydrogen_bonds_accepted": 0, "angle_from_the_leaving_atom": 120}, {"atoms": "Si2–O7", "group": "OH", "length_ang": 1.766, "bond_order": 0.56, "charge": -0.97, "hydrogen_bonds_accepted": 0, "angle_from_the_leaving_atom": 91}]}, {"point": "intermediate 3", "what": "an adduct", "molecules": "SiH₁₀N₄O + OH⁻", "free_energy_at_25_C_kJ_per_mol": {"ωB97M-V": 18.9, "PBE0-D3(BJ)": 25.3, "r²SCAN-D4": 17.6, "LC-ωPBE-D3(BJ)": 25.1, "CCSD(T)": 19.1, "ωB97M-V in C-PCM": 23.8}, "energy_without_thermal_terms_by_ωB97M-V_kJ_per_mol": -33.6, "note": "It's the same molecule as intermediate 2, but for its conformer and any protons away from the centre, with a like group named as the one that leaves. So no saddle need be crossed between them.", "centre": "Si2", "centre's_charge": 1.73, "centre's_neighbours": [{"atoms": "Si2–N5", "group": "NH₃, which leaves", "length_ang": 2.307, "bond_order": 0.25, "charge": -0.79, "hydrogen_bonds_accepted": 0}, {"atoms": "Si2–N1", "group": "NH₂", "length_ang": 1.75, "bond_order": 0.75, "charge": -1.06, "hydrogen_bonds_accepted": 0, "angle_from_the_leaving_atom": 82}, {"atoms": "Si2–N3", "group": "NH₂", "length_ang": 1.746, "bond_order": 0.76, "charge": -1.05, "hydrogen_bonds_accepted": 0, "angle_from_the_leaving_atom": 82}, {"atoms": "Si2–N4", "group": "NH₂", "length_ang": 1.752, "bond_order": 0.74, "charge": -1.06, "hydrogen_bonds_accepted": 0, "angle_from_the_leaving_atom": 82}, {"atoms": "Si2–O7", "group": "OH", "length_ang": 1.696, "bond_order": 0.67, "charge": -1.02, "hydrogen_bonds_accepted": 0, "angle_from_the_leaving_atom": 177}], "imaginary_modes_counted_as_real_per_cm": ["75i"]}, {"point": "saddle 3", "what": "Between the two ends of its descents, Si2–N5 breaks.", "unstable_mode_per_cm": "109i", "that_mode_mostly_changes": ["Si2–N5"], "free_energy_at_25_C_kJ_per_mol": {"ωB97M-V": 29.1, "PBE0-D3(BJ)": 37.8, "r²SCAN-D4": 32.1, "LC-ωPBE-D3(BJ)": 37.9, "CCSD(T)": 32.2, "ωB97M-V in C-PCM": 34.8}, "energy_without_thermal_terms_by_ωB97M-V_kJ_per_mol": -11.7, "centre": "Si2", "centre's_charge": 1.77, "centre's_neighbours": [{"atoms": "Si2–N5", "group": "NH₃, which leaves", "length_ang": 2.724, "bond_order": 0.13, "charge": -0.86, "hydrogen_bonds_accepted": 0}, {"atoms": "Si2–N1", "group": "NH₂", "length_ang": 1.733, "bond_order": 0.77, "charge": -1.06, "hydrogen_bonds_accepted": 0, "angle_from_the_leaving_atom": 79}, {"atoms": "Si2–N3", "group": "NH₂", "length_ang": 1.731, "bond_order": 0.78, "charge": -1.06, "hydrogen_bonds_accepted": 0, "angle_from_the_leaving_atom": 80}, {"atoms": "Si2–N4", "group": "NH₂", "length_ang": 1.733, "bond_order": 0.77, "charge": -1.06, "hydrogen_bonds_accepted": 0, "angle_from_the_leaving_atom": 79}, {"atoms": "Si2–O6", "group": "OH", "length_ang": 1.692, "bond_order": 0.67, "charge": -0.94, "hydrogen_bonds_accepted": 0, "angle_from_the_leaving_atom": 177}]}, {"point": "the products' complex", "molecules": "SiH₆N₃O⁻ + NH₃ + H₂O", "free_energy_at_25_C_kJ_per_mol": {"ωB97M-V": -32.9, "PBE0-D3(BJ)": -33.5, "r²SCAN-D4": -38.7, "LC-ωPBE-D3(BJ)": -26.4, "CCSD(T)": -36.7, "ωB97M-V in C-PCM": -38.6}, "energy_without_thermal_terms_by_ωB97M-V_kJ_per_mol": -89.9, "centre": "Si2", "centre's_charge": 1.73, "centre's_neighbours": [{"atoms": "Si2–N5", "group": "NH₃, which leaves", "length_ang": 3.877, "bond_order": 0, "charge": -0.86, "hydrogen_bonds_accepted": 1}, {"atoms": "Si2–N1", "group": "NH₂", "length_ang": 1.756, "bond_order": 0.7, "charge": -1.06, "hydrogen_bonds_accepted": 1}, {"atoms": "Si2–N3", "group": "NH₂", "length_ang": 1.748, "bond_order": 0.74, "charge": -1.07, "hydrogen_bonds_accepted": 0}, {"atoms": "Si2–N4", "group": "NH₂", "length_ang": 1.742, "bond_order": 0.75, "charge": -1.07, "hydrogen_bonds_accepted": 0}, {"atoms": "Si2–O6", "group": "O", "length_ang": 1.598, "bond_order": 0.99, "charge": -1.19, "hydrogen_bonds_accepted": 1}]}], "barrier": {"at_25_C_kJ_per_mol": {"ωB97M-V": 61.7, "PBE0-D3(BJ)": 67.8, "r²SCAN-D4": 61.0, "LC-ωPBE-D3(BJ)": 70.2, "CCSD(T)": 63.1, "ωB97M-V in C-PCM": 49.9}, "range_over_the_methods_kJ_per_mol": 20.3, "that_range_as_percent_of_ωB97M-V's_barrier": 33, "by_ωB97M-V_it_runs": "from the separate reactants to saddle 1", "its_parts_by_ωB97M-V_kJ_per_mol": {"energy_in_a_vacuum": -75.6, "the_continuum": 88.7, "zero_point_energy": 7.7, "thermal_enthalpy": -0.2, "minus_T_times_entropy": 41.2}, "the_same_rise_by_the_structures'_B3LYP-D4_kJ_per_mol": 75.5}, "rates": [{"celsius": 25, "barrier_by_ωB97M-V_kJ_per_mol": 61.7, "log10_of_the_rate_per_second_with_1_mol_per_L_of_etchant": {"ωB97M-V": 2.0, "PBE0-D3(BJ)": 0.9, "r²SCAN-D4": 2.1, "LC-ωPBE-D3(BJ)": 0.5, "CCSD(T)": 1.7, "ωB97M-V in C-PCM": 4.1}, "log10_of_the_dilute_rate_constant_from_the_separate_reactants_by_ωB97M-V_L_per_mol_s": 2.0}, {"celsius": 80, "barrier_by_ωB97M-V_kJ_per_mol": 69.8, "log10_of_the_rate_per_second_with_1_mol_per_L_of_etchant": {"ωB97M-V": 2.5, "PBE0-D3(BJ)": 1.6, "r²SCAN-D4": 2.6, "LC-ωPBE-D3(BJ)": 1.3, "CCSD(T)": 2.3, "ωB97M-V in C-PCM": 4.3}}], "net_reaction": {"about": "That bond's reaction with the neutral reagent, between separate molecules in the continuum with no explicit water, each at 1 mol/L but for water, which is pure. Against eight measured equilibria, ωB97M-V's net reactions are 28 kJ/mol (109%) too favourable for the four in which HF replaces a borate's OH, and 6 (47%) off on average for the rest.", "smiles": "N[Si](N)(N)N + O >> N + N[Si](N)(N)O", "free_energy_at_25_C_kJ_per_mol": {"ωB97M-V": -51.2, "PBE0-D3(BJ)": -48.8, "r²SCAN-D4": -53.6, "LC-ωPBE-D3(BJ)": -48.7, "CCSD(T)": -50.5, "ωB97M-V in C-PCM": -54.9}, "energy_without_thermal_terms_by_ωB97M-V_kJ_per_mol": -41.9}, "other_saddles_or_held_points": {"about": "These are the structures' own B3LYP-D4 energies, with no thermal terms, above the reactants' complex. None is on the paths above.", "list": [{"between": ["intermediate 3", "intermediate 1"], "is_a_saddle": true, "energy_kJ_per_mol": 24.4, "changing_bonds_ang": ["N–H 1.33", "O–H 1.20"]}]}, "starts_in_the_search": 9708, "doubts": ["Some of these results are doubtful; see the notes after them."], "series": ["Si–NH₂, with NH₂ or OH on the centre, in which what changes is the number of OH groups on the centre", "Si–NH₂, with NH₂ or F on the centre, in which what changes is the number of F groups on the centre", "Si–NH₂, with NH₂ or NHSiH₃ on the centre, in which what changes is the number of NHSiH₃ groups on the centre", "Si(NH₂)₃ bound to N, in which what changes is the group that leaves", "Si(NH₂)₃–NH₂ with each etchant"], "structures_ang": {"the separate cluster": ["N -1.198 -1.166 0.421", "Si 0.000 -0.001 -0.001", "N 0.064 1.573 0.702", "N -0.334 0.322 -1.661", "N 1.466 -0.730 0.536", "H -1.166 -1.616 1.333", "H -2.162 -1.032 0.125", "H -0.646 2.262 0.464", "H 0.356 1.682 1.670", "H -0.529 -0.448 -2.296", "H 0.169 1.063 -2.143", "H 2.333 -0.197 0.517", "H 1.647 -1.711 0.332"], "the reactants' complex": ["N 1.368 0.225 -0.939", "Si 0.628 0.314 0.614", "N 1.783 1.152 1.574", "N 0.184 -1.336 0.922", "N -0.841 1.165 0.904", "O -2.101 0.178 -2.499", "O -1.734 -2.031 -1.182", "H 0.919 -0.319 -1.672", "H 1.801 1.057 -1.333", "H 1.548 1.436 2.522", "H 2.771 0.919 1.502", "H -0.321 -1.529 1.786", "H 0.906 -2.045 0.793", "H -0.838 2.182 0.873", "H -1.407 0.791 -2.217", "H -1.707 0.806 0.505", "H -1.862 -1.148 -1.691", "H -1.098 -1.816 -0.462"], "saddle 1": ["N -0.106 -0.357 1.505", "Si -0.433 0.517 0.033", "N -1.845 0.187 -0.939", "N -1.001 2.025 0.776", "N 0.994 1.007 -0.839", "O 2.605 -2.050 0.044", "O 0.311 -1.588 -0.962", "H -0.734 -0.165 2.283", "H 0.091 -1.352 1.448", "H -2.745 0.413 -0.516", "H -1.894 -0.712 -1.408", "H -1.314 2.748 0.129", "H -0.363 2.460 1.441", "H 0.998 1.972 -1.165", "H 1.346 0.391 -1.566", "H 2.730 -1.370 0.721", "H 1.657 -1.861 -0.349", "H -0.299 -2.264 -0.637"], "intermediate 1": ["N 0.726 0.087 -1.525", "Si 0.114 0.626 0.047", "N 1.164 1.396 1.247", "N 0.408 -1.106 0.746", "N -1.618 0.448 0.375", "O -0.192 2.295 -0.635", "O -0.995 -2.943 -0.571", "H 1.239 -0.788 -1.597", "H 1.117 0.778 -2.160", "H 1.517 2.333 1.064", "H 1.876 0.836 1.708", "H 0.155 -1.165 1.736", "H 1.394 -1.375 0.708", "H -2.176 1.286 0.519", "H -0.832 2.256 -1.358", "H -1.943 -0.299 0.983", "H -1.504 -2.446 -1.227", "H -0.450 -2.218 -0.060"], "saddle 2": ["N 0.702 0.101 -1.546", "Si 0.094 0.650 0.017", "N 1.155 1.337 1.248", "N 0.375 -1.134 0.709", "N -1.630 0.457 0.343", "O -0.176 2.318 -0.618", "O -0.928 -2.933 -0.482", "H 1.199 -0.782 -1.632", "H 1.085 0.786 -2.191", "H 1.528 2.272 1.102", "H 1.852 0.748 1.697", "H 0.126 -1.188 1.700", "H 1.362 -1.402 0.666", "H -2.198 1.289 0.480", "H -0.812 2.319 -1.345", "H -1.968 -0.301 0.930", "H -1.454 -2.479 -1.156", "H -0.312 -2.061 0.078"], "intermediate 2": ["N 1.021 0.761 0.632", "Si -0.330 -0.044 -0.662", "N 0.436 -1.591 -0.338", "N 0.398 0.957 -1.906", "N -1.582 0.613 0.375", "O 0.870 -0.325 3.170", "O -1.538 -0.724 -1.757", "H 0.898 1.772 0.727", "H 0.953 0.340 1.606", "H 1.008 -1.729 0.491", "H -0.106 -2.430 -0.528", "H -0.153 1.170 -2.734", "H 1.006 1.739 -1.680", "H -1.395 0.784 1.360", "H -2.522 0.242 0.263", "H 0.201 -1.024 3.212", "H -1.146 -1.130 -2.541", "H 1.981 0.619 0.309"], "intermediate 3": ["N 0.326 1.239 -0.941", "Si 0.172 0.098 0.377", "N -0.116 0.765 1.965", "N -0.385 -1.528 0.040", "N -2.066 0.593 0.122", "O 3.161 -1.255 -1.361", "O 1.817 -0.228 0.632", "H -0.432 1.390 -1.601", "H 1.216 1.231 -1.435", "H 0.574 0.519 2.671", "H -1.043 0.764 2.378", "H -1.232 -1.694 -0.498", "H 0.333 -2.193 -0.240", "H -2.419 0.386 -0.816", "H -2.655 0.072 0.776", "H 2.678 -1.124 -2.190", "H 2.315 -0.619 -0.167", "H -2.244 1.586 0.290"], "saddle 3": ["N 1.088 1.061 -0.707", "Si -0.603 0.750 -0.490", "N -1.256 1.574 0.886", "N -1.258 -0.811 -0.861", "N 0.474 -0.734 1.524", "O -1.295 1.596 -1.781", "O 2.288 -2.674 0.173", "H 1.763 0.479 -0.218", "H 1.387 1.189 -1.673", "H -1.078 1.188 1.809", "H -2.239 1.832 0.811", "H -1.428 -0.999 -1.849", "H -0.845 -1.629 -0.424", "H 1.015 -0.198 2.207", "H -0.233 -1.245 2.057", "H -1.112 2.546 -1.793", "H 2.216 -2.489 -0.775", "H 1.114 -1.436 1.106"], "the products' complex": ["N -0.709 0.745 -1.035", "Si 0.916 0.113 -0.823", "N 1.935 0.122 -2.243", "N 0.591 -1.586 -0.618", "N -1.991 -0.120 1.731", "O 1.637 0.936 0.342", "O 0.570 0.543 2.736", "H -1.248 0.395 -1.826", "H -0.800 1.761 -1.007", "H 1.558 -0.264 -3.108", "H 2.423 0.991 -2.454", "H 1.387 -2.221 -0.588", "H -0.085 -1.860 0.093", "H -2.822 0.422 1.979", "H -1.728 0.137 0.768", "H -2.273 -1.102 1.720", "H 0.998 0.697 1.834", "H -0.359 0.290 2.499"]}, "notes_on_the_results": {"doubts": ["For the reactants' complex: a further imaginary mode of 122i cm⁻¹ remained, though it was pushed along that mode and relaxed again."]}, "run_times": ["search by a learned potential (OrbMol-v2) plus a model of solvation, 3 runs (12 to 18 atoms): 99 to 1,851 s each on 16 vCPUs (AMD EPYC).", "convergence of saddles, with the descents to their ends, by B3LYP-D4 in C-PCM water, in PySCF, 4 runs (18 atoms): 386 to 452 s each on 4 vCPUs (Intel Xeon).", "relaxation of the lowest candidates by B3LYP-D4 in C-PCM water, in PySCF, 12 runs (3 to 18 atoms): 17 to 469 s each on 4 vCPUs (AMD EPYC, Intel Xeon).", "vibrations by B3LYP-D4 in C-PCM water, in PySCF, 8 runs (18 atoms): 127 to 275 s each on 16 vCPUs (AMD EPYC, Intel Xeon).", "vibrations by B3LYP-D4 in C-PCM water, in PySCF, 5 runs (3 to 13 atoms): 7 to 191 s each on 4 vCPUs (AMD EPYC).", "search by a learned potential (OrbMol-v2) plus a model of solvation, 3 runs (3 to 5 atoms): 10 to 234 s each on 4 vCPUs (AMD EPYC).", "def2-TZVPD single points in PySCF, in four functionals in SMD water, and in ωB97M-V also in C-PCM and a vacuum, 13 runs (3 to 18 atoms): 14 to 316 s each on 4 vCPUs (AMD EPYC, Intel Xeon)."]}